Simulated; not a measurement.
{"formula": "Rb8Fe2O7", "space_group": "P2_1/c", "property": "orbital make-up of the electronic states", "method": {"name": "r²SCAN+U (U = 2.5 eV on Fe), with Löwdin's projections of the states", "program": "our DFT code", "known_error": "In our tests on eleven compounds of Cr to Ni, VASP's U, which acts on other orbitals than our DFT code's, gave the d states 1 to 9 points more of the valence edge, in one made the lowest empty state another band's, and moved the d states' centre up by up to 0.4 eV and the anion's p down by up to 0.6 in the five where those were compared, while another choice of orbitals often changes a share by 10 to 60% of itself."}, "notes": ["Our DFT code projects the states on free atoms' orbitals, made orthogonal by Löwdin's method, and our own script averages over energy, so counts and shares are approximate.", "A shell's centre is the mean energy of the middle 80% of its filled states, over all its element's atoms, and its marks are the means around their 10% and 90% points. Its count includes its share of the bonds, so a formally empty shell has one too.", "What a shell has below the lowest energy that is counted, as in the 2s bands of N, O and F, is left out, so its count can be short.", "Energies are from the valence-band top, and states are counted down to −12 eV, or −17 for Rb 4p. A shell may have gaps between its marks, so its centre is a mean and needn't be a level. Weight in a distant band can pull a mark far out, and the centre too.", "The U lowers the filled states of the shell that it acts on and raises the empty ones, so these figures depend on its size.", "The shares of the highest filled and the lowest empty state are means over any states that are degenerate with them. Those within 0.3 eV can differ, since a flatter band nearby can outweigh that state.", "These states are calculated without spin–orbit coupling, which would split Rb 4p.", "The remaining notes are on the crystal's structure and ground state.", "In our tests on oxides, the gap in r²SCAN with a U missed measured ones by 0.5 eV on average, and was about as often too wide as too narrow.", "r²SCAN+U can choose the wrong magnetic order, or give one to a crystal that really has none."], "caution": "Some of these results are doubtful; see the notes after them.", "values": {"filled_shells": {"Rb 4p": {"electrons_per_atom": 6.0, "centre_eV": -10.93, "lower_mark_eV": -11.5, "upper_mark_eV": -10.5}, "Fe 3d": {"electrons_per_atom": 5.8, "centre_eV": -4.57, "lower_mark_eV": -5.6, "upper_mark_eV": -0.9}, "O 2p": {"electrons_per_atom": 5.3, "centre_eV": -1.45, "lower_mark_eV": -3.4, "upper_mark_eV": -0.4}}, "shares_within_0.3_eV_of_the_valence_band_top_percent": {"O 2p": 78, "Fe 3d": 16, "the rest": 7}, "shares_within_0.3_eV_of_the_conduction_band_bottom_percent": {"O 2p": 3, "Fe 3d": 2, "the rest": 95}, "shares_of_the_highest_filled_state_percent": {"O 2p": 79, "Fe 3d": 15, "the rest": 5}, "shares_of_the_lowest_empty_state_percent": {"O 2p": 1, "the rest": 98}}, "structure": {"cell": {"a": 6.975, "b": 17.394, "c": 6.916, "beta": 118.98}, "sites": [["Rb", "4e", 0.2188, 0.1904, 0.4533], ["Rb", "4e", 0.2293, 0.5046, 0.9601], ["Rb", "4e", 0.235, 0.7109, 0.9507], ["Rb", "4e", 0.3623, 0.0806, 0.0051], ["Fe", "4e", 0.142, 0.5965, 0.5012], ["O", "2a", 0, 0, 0], ["O", "4e", 0.0425, 0.1763, 0.9956], ["O", "4e", 0.1651, 0.6042, 0.2398], ["O", "4e", 0.4197, 0.5997, 0.7586]], "relaxed_in": "r²SCAN+U (U = 2.5 eV on Fe)", "starting_structure": "a calculated one from the Materials Project"}, "ground_state": {"method": "r²SCAN+U", "program": "our DFT code", "energy_above_hull_meV_per_atom": 0, "magnetic_order": "antiferromagnetic"}, "notes_on_the_results": {"notes": ["The highest energy at which Rb 4p holds most of the states is −10.25 eV, and the next band begins 4.50 eV above that.", "The rest of the states lies in shells that aren't named, such as most elements' outer s, or in no orbital, as between the atoms. At the conduction-band bottom it is so large that the named shells are a poor description. Most metals' empty p shells aren't projected on, so their neighbours' counts and shares take in part of that weight."]}, "run_times": {"this_property": ["Our DFT code, r²SCAN+U single point with density of states (68 atoms, 36 k-points, 160-point k-mesh for the density of states, spin-polarised): 40 min on 16 vCPUs (AMD EPYC)."]}}